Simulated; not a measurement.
{"formula": "CuPt3O8", "space_group": "R-3m", "property": "altermagnetism and spin splitting", "method": {"name": "r²SCAN+U+rVV10 (U = 3 eV on Cu)", "program": "dft", "known_error": "Its classing of a given order agreed with a second analysis for all 137 antiferromagnets in our tests, so it is as sure as the calculated order and structure."}, "notes": ["These values belong to the calculated collinear order, which may well not be the real one, and another order would have others.", "In the calculated order, spins are opposed in all of the Cu–Cu pairs at 5.52 Å and in none at 6.15 Å. The real crystal's pattern can be another.", "The values leave out spin–orbit coupling.", "The remaining notes are on the crystal's structure and ground state.", "The ground state's two gaps alone don't show whether spin–orbit coupling has inverted the bands.", "r²SCAN+U+rVV10 can choose the wrong magnetic order, or give one to a crystal that really has none."], "caution": "The crystal's structure or ground state is in some doubt; see the notes after the results.", "structure": {"cell": {"a": 6.149, "c": 12.678}, "sites": [["Cu", "3a", 0, 0, 0], ["Pt", "9e", 0.5, 0, 0], ["O", "6c", 0, 0, 0.2569], ["O", "18h", 0.1637, 0.8363, 0.593]], "relaxed_in": "r²SCAN+U+rVV10 (U = 3 eV on Cu)", "starting_structure": "a calculated one from the Alexandria database"}, "values": {"is_altermagnet": false, "largest_spin_moment_within_a_sphere_μB": 0.86}, "ground_state": {"method": "r²SCAN+U+rVV10", "program": "dft", "energy_above_hull_meV_per_atom": 122, "magnetic_order": "antiferromagnetic"}, "notes_on_the_results": {"notes": ["It isn't an altermagnet, since a translation takes one spin's atoms to the other's, which makes the two spins' bands the same at every k-point. None of the orders that were searched is one.", "The remaining notes are on the crystal's structure and ground state.", "The crystal comes out as a metal with its U, which suits insulators: a U favours moments, and an order of charges or orbitals that would open a gap can be missed."]}}